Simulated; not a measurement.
{"formula": "Li2RhCl6", "space_group": "P2_1/c", "property": "orbital make-up of the electronic states", "method": {"name": "r²SCAN, with Löwdin's projections of the states", "program": "our DFT code", "known_error": "In our tests on 61 crystals, our DFT code and VASP agreed within 0.05 eV on a centre and 1 point on a share nine times in ten, but another choice of orbitals often changes a share by 10 to 60% of itself, and typically moves a centre by 0.1 eV, or by 0.3 for an early metal's d and 0.7 for a metal's p."}, "notes": ["Our DFT code projects the states on free atoms' orbitals, made orthogonal by Löwdin's method, and our own script averages over energy, so counts and shares are approximate.", "A shell's centre is the mean energy of the middle 80% of its filled states, over all its element's atoms, and its marks are the means around their 10% and 90% points. Its count includes its share of the bonds, so a formally empty shell has one too.", "Energies are from the valence-band top, and states are counted down to −12 eV, or −17 for Cl 3p. A shell may have gaps between its marks, so its centre is a mean and needn't be a level. Weight in a distant band can pull a mark far out, and the centre too.", "The shares of the highest filled and the lowest empty state are means over any states that are degenerate with them. Those within 0.3 eV can differ, since a flatter band nearby can outweigh that state.", "The rest of the states lies in shells that aren't named, such as most elements' outer s, or in no orbital, as between the atoms. Most metals' empty p shells aren't projected on, so their neighbours' counts and shares take in part of that weight.", "The remaining notes are on the crystal's structure and ground state.", "r²SCAN can choose the wrong magnetic order, or give one to a crystal that really has none."], "caution": "The crystal's structure or ground state is in some doubt; see the notes after the results.", "values": {"filled_shells": {"Rh 4d": {"electrons_per_atom": 7.4, "centre_eV": -2.81, "lower_mark_eV": -4.5, "upper_mark_eV": -0.2}, "Cl 3p": {"electrons_per_atom": 5.4, "centre_eV": -2.07, "lower_mark_eV": -4.2, "upper_mark_eV": -0.6}}, "shares_within_0.3_eV_of_the_valence_band_top_percent": {"Cl 3p": 54, "Rh 4d": 45, "the rest": 1}, "shares_within_0.3_eV_of_the_conduction_band_bottom_percent": {"Rh 4d": 51, "Cl 3p": 48, "the rest": 1}, "shares_of_the_highest_filled_state_percent": {"Cl 3p": 52, "Rh 4d": 46, "the rest": 1}, "shares_of_the_lowest_empty_state_percent": {"Rh 4d": 53, "Cl 3p": 46, "the rest": 1}}, "structure": {"cell": {"a": 6.183, "b": 6.636, "c": 11.254, "beta": 122.32}, "sites": [["Li", "4e", 0.3498, 0.1383, 0.8436], ["Rh", "2a", 0, 0, 0], ["Cl", "4e", 0.0946, 0.2061, 0.4299], ["Cl", "4e", 0.2423, 0.6788, 0.4301], ["Cl", "4e", 0.3676, 0.0395, 0.2242]], "relaxed_in": "r²SCAN", "starting_structure": "a calculated one from the Alexandria database"}, "ground_state": {"method": "r²SCAN", "program": "our DFT code", "energy_above_hull_meV_per_atom": 50, "magnetic_order": "antiferromagnetic", "kind_of_order_is_decided_in_this_method": false}, "notes_on_the_results": {"notes": ["The remaining notes are on the crystal's structure and ground state.", "The crystal's relaxation moved far from the starting structure.", "Started from a learned potential's guess instead, DFT relaxes the crystal into another form, with space group Pnnm and 20.98 Å³ per atom, which is 11 meV per atom lower, and which the energy above the hull doesn't count.", "Without a U, the gap in r²SCAN of a compound with moments on an open d shell can be several times too narrow.", "The ground state leaves out spin–orbit coupling, which is strong on Rh, and can change or remove the moments, and with them the order and any gap."]}, "run_times": {"this_property": ["Our DFT code, r²SCAN single point with density of states (36 atoms, 45 k-points, 324-point k-mesh for the density of states, spin-polarised): 69 s on 16 vCPUs (AMD EPYC)."]}}